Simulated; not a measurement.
{"formula": "BaMg2Bi2", "space_group": "P-3m1", "property": "Seebeck coefficient against doping and temperature", "of": {"carriers": "holes"}, "method": {"name": "Boltzmann equation at a constant relaxation time, on r²SCAN's bands with spin–orbit coupling and without rVV10", "program": "The DFT code and BoltzTraP2 26.3.1", "known_error": "In our tests on 18 doped crystals with gaps under 1 eV in r²SCAN, it missed 76 measured coefficients by 24 μV/K in the median, and nine in ten by under 100. Our checks add no k-points between the lines that a note describes, so a value can occasionally be off by several times what they show, above all where many bands cross near an edge, as in a supercell."}, "notes": ["Each mass is that of one parabolic band with as many holes and the same conductivity or Seebeck coefficient. Those are of the holes alone, and count the undoped crystal's own among them.", "The values without an axis are for grains of all orientations side by side.", "While one sign of carrier conducts, the coefficient depends on how the relaxation time changes with energy, and not on its length. The second set of values has scattering in proportion to the density of states, which in doped crystals missed measurements by more, nearly always falling short, and sometimes had the wrong sign.", "Doping only moves the Fermi level in the static crystal's bands, which is crude at 10²¹ per cm³. Phonon drag and polarons are left out, and whether the crystal can be so doped or so heated isn't calculated.", "The remaining notes are on the crystal's structure and ground state.", "The ground state's two gaps alone don't show whether spin–orbit coupling has inverted the bands.", "Without spin–orbit coupling, the gap in r²SCAN+rVV10 of a compound of Pb, Bi or Po can be far wider than the real one, as it is in PbTe and Bi₂Te₃.", "With spin–orbit coupling a gap in r²SCAN+rVV10 is usually too narrow, unless the bands are inverted, so it needn't be nearer the real one than the gap without."], "caution": "Some of these results are doubtful; see the notes after them.", "structure": {"cell": {"a": 4.864, "c": 8.247}, "sites": [["Ba", "1a", 0, 0, 0], ["Mg", "2d", "1/3", "2/3", 0.3778], ["Bi", "2d", "1/3", "2/3", 0.7357]], "relaxed_in": "r²SCAN+rVV10", "starting_structure": "a measured one from the Crystallography Open Database"}, "values": {"net_doping_per_cm3": [1e+18, 1e+19, 1e+20, 1e+21], "seebeck_coefficient_microvolt_per_K": {"300 K": [352, 186, 66, null], "600 K": [383, 283, 122, null], "900 K": [33, 266, 169, null]}, "seebeck_coefficient_with_scattering_by_density_of_states_microvolt_per_K": {"300 K": [243, 101, 32, null], "600 K": [358, 196, 66, null], "900 K": [248, 239, 99, null]}, "seebeck_coefficient_by_axis_microvolt_per_K": {"a": {"300 K": [339, 178, 64, null], "600 K": [353, 276, 120, null], "900 K": [-45, 239, 167, null]}, "c": {"300 K": [393, 210, 68, null], "600 K": [466, 298, 127, null], "900 K": [325, 333, 174, null]}}, "conductivity_over_relaxation_time_1e18_per_ohm_m_s": {"300 K": [0.1, 0.91, 7.9, null], "600 K": [0.1, 0.84, 7.5, null], "900 K": [0.49, 0.9, 7.1, null]}, "conductivity_over_relaxation_time_by_axis_1e18_per_ohm_m_s": {"a": {"300 K": [0.12, 1.0, 8.1, null], "600 K": [0.11, 0.89, 7.7, null], "900 K": [0.58, 0.96, 7.2, null]}, "c": {"300 K": [0.069, 0.73, 7.5, null], "600 K": [0.081, 0.74, 7.2, null], "900 K": [0.31, 0.78, 6.8, null]}}, "undoped_seebeck_coefficient_microvolt_per_K": {"300 K": null, "600 K": -18, "900 K": -28}, "undoped_seebeck_coefficient_with_scattering_by_density_of_states_microvolt_per_K": {"300 K": 731, "600 K": 352, "900 K": 235}, "undoped_seebeck_coefficient_by_axis_microvolt_per_K": {"a": {"300 K": null, "600 K": -109, "900 K": -108}, "c": {"300 K": 595, "600 K": 382, "900 K": 304}}, "undoped_conductivity_over_relaxation_time_1e18_per_ohm_m_s": {"300 K": 0.00012, "600 K": 0.05, "900 K": 0.48}, "undoped_conductivity_over_relaxation_time_by_axis_1e18_per_ohm_m_s": {"a": {"300 K": 0.00016, "600 K": 0.061, "900 K": 0.58}, "c": {"300 K": 5.8e-05, "600 K": 0.027, "900 K": 0.27}}, "undoped_carriers_of_each_sign_per_cm3": {"300 K": 680000000000000.0, "600 K": 3.1e+17, "900 K": 3.3e+18}, "fermi_level_below_the_valence_band_top_eV": {"300 K": [-0.03, 0.04, 0.18, null], "600 K": [-0.13, -0.01, 0.17, null], "900 K": [-0.16, -0.08, 0.13, null]}, "conductivity_mass_in_electron_masses": {"300 K": [0.28, 0.31, 0.36, null], "600 K": [0.33, 0.34, 0.37, null], "900 K": [0.37, 0.37, 0.4, null]}, "seebeck_mass_in_electron_masses": {"300 K": [0.33, 0.4, 0.48, null], "600 K": [0.43, 0.45, 0.5, null], "900 K": [0.48, 0.49, 0.53, null]}, "highest_power_factor_over_relaxation_time_1e10_W_per_m_K2_s": {"300 K": 3.9, "600 K": 11, "900 K": 23}, "doping_at_that_power_factor_per_cm3": {"300 K": 4e+19, "600 K": 9e+19, "900 K": 8e+20}, "seebeck_coefficient_at_that_power_factor_microvolt_per_K": {"300 K": 113, "600 K": 127, "900 K": 75}, "with_a_coefficient_of_at_least_100_microvolt_per_K": {"highest_power_factor_over_relaxation_time_1e10_W_per_m_K2_s": {"900 K": 22}, "doping_at_that_power_factor_per_cm3": {"900 K": 4e+20}, "seebeck_coefficient_at_that_power_factor_microvolt_per_K": {"900 K": 101}}, "gap_of_these_bands_eV": 0.5}, "ground_state": {"method": "r²SCAN+rVV10", "program": "dft", "energy_above_hull_meV_per_atom": 0, "magnetic_order": "none"}, "notes_on_the_results": {"notes": ["The undoped crystal's own electrons and holes change the coefficient by 10 μV/K or more up to 10¹⁸ per cm³ at 600 K and up to 10¹⁹ at 900 K, and the second set's often at heavier doping and lower temperature too. Those values hang on the gap, and on giving electrons and holes the same relaxation time. r²SCAN usually makes a gap too narrow. HSE06 gives these bands a gap of 0.50 eV.", "The bands have a gap of 0.50 eV, against a gap of 1.09 eV without spin–orbit coupling.", "Within 0.3 eV of their top, the valence bands have maxima at Γ (one valley) and at Γ (one valley, 0.06 eV lower).", "The sums count the calculated bands' states within 1.2 eV of the band edges, with BoltzTraP2's limit on the Fermi function's argument (fd._FD_XMAX) set to 60. For the second set, our script finds the mean squared velocity at each energy in bins of 0.005 meV, on up to eight randomly shifted k-meshes.", "BoltzTraP2 interpolated the bands from 1,496 k-points that symmetry leaves distinct, and misses further points near the edges by about 1 meV. The crystal's lattice planes lie up to 8.2 Å apart, so each k-point near a band edge was put on a line of 16 across the zone, at right angles to those planes. As a check, the sums were repeated with lines of half as many, and with a Fourier series that is smoother from one line to the next, each time with other random shifts. That changes the given tables of Seebeck coefficients and conductivities by 4% or less, with a coefficient's size taken as at least 86 μV/K and at most 500. Any that it changes by over 5%, or doesn't give, is null, as is an axis's coefficient wherever its conductivity is. So is any mass or power factor that rests on one, or itself changes by over 10%, or whose best doping isn't settled.", "The undoped values hang on the gap, and the coefficient above all on the assumption that electrons and holes have the same relaxation time. At 600 and 900 K the two sets disagree even in its sign, so the bands alone don't settle it. At 300 K they hold only for a perfect crystal, since a real one's defects can outnumber so few carriers.", "A Seebeck coefficient is also null where the Fermi level would lie over 0.5 eV beyond the gap, which wasn't calculated.", "The highest power factor is sought among the dopings of 10¹⁷ to 10²¹ per cm³ that give the coefficient the carriers' own sign, and leave the Fermi level within 0.5 eV of the gap. At 900 K it is still rising at one of those limits. At 900 K its coefficient is under 100 μV/K in size, so the carriers' own conduction of heat would leave a poor thermoelectric."]}, "run_times": {"this_property": ["r²SCAN single point, 2 runs (5 atoms): 4 s (75 k-points) and 6 s (288 k-points) on 4 vCPUs (AMD EPYC).", "r²SCAN single point with band energies, 3 runs (5 atoms, 75 k-points): from 5 s (bands at 12 k-points) to 8 s (bands at 68 k-points) on 4 vCPUs (AMD EPYC), summing to 19 s.", "r²SCAN+SOC single point with band energies, 4 runs (5 atoms, 75 k-points): from 8 s (bands at 45 k-points) to 22 s (bands at 196 k-points) on 16 vCPUs (AMD EPYC), summing to 56 s.", "r²SCAN+SOC single point with band energies, 5 runs (5 atoms, 75 k-points, bands at 226 k-points): 50 s to 4.2 min each on 4 vCPUs (Intel Xeon), summing to 10 min.", "BoltzTraP2, band interpolation and Boltzmann transport, 3 runs (5 atoms, 5 bands): from 30 s to 81 s (both of those: 1,496 irreducible k-points) on 4 vCPUs (AMD EPYC), summing to 2.5 min.", "BoltzTraP2, band interpolation and search for valleys (5 atoms, 5 bands, 372 irreducible k-points): 14 s on 4 vCPUs (Intel Xeon).", "Together these used 69 vCPU-minutes."]}}